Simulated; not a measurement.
{"formula": "SrPd2Ge2", "space_group": "P4/nmm", "property": "plasma frequency and Fermi velocity", "method": {"name": "r²SCAN", "program": "The DFT code and BoltzTraP2 26.3.1", "known_error": "In our tests on 28 metals, its plasma frequencies missed the measured ones by 13% in the median and were mostly too high, most of all in the magnets Fe and FeSn, at 1.7 and 2.6 times the measured."}, "notes": ["BoltzTraP2 interpolated the bands from 660 irreducible k-points. The sums over the Fermi surface are at 300 K, without spin–orbit coupling. The plasma frequency is Drude's, unscreened. All electrons are taken to have one mean free path λ, which isn't calculated. Correlations that make electrons heavier are left out."], "caution": "The crystal's structure or ground state is in some doubt; see the notes after the results.", "structure": {"origin_choice": 2, "cell": {"a": 4.402, "c": 10.221}, "sites": [["Sr", "2c", 0.25, 0.25, 0.2534], ["Pd", "2a", 0.75, 0.25, 0], ["Pd", "2c", 0.25, 0.25, 0.6275], ["Ge", "2b", 0.75, 0.25, 0.5], ["Ge", "2c", 0.25, 0.25, 0.8775]], "relaxed_in": "r²SCAN", "starting_structure": "a calculated one from the Alexandria database"}, "values": {"plasma_frequency_eV": 5.06, "rms_fermi_velocity_1e5_m_per_s": 6.52, "resistivity_times_mean_free_path_1e-16_ohm_m2": 12.8, "lowest_plasma_frequency_eV": 3.14, "highest_plasma_frequency_eV": 5.78, "resistivity_times_mean_free_path_along_best_axis_1e-16_ohm_m2": 9.65, "resistivity_times_mean_free_path_along_worst_axis_1e-16_ohm_m2": 37.3}, "ground_state": {"method": "r²SCAN", "program": "dft", "energy_above_hull_meV_per_atom": 21, "magnetic_order": "none"}, "notes_on_the_results": {"notes": ["The plasma frequency is 5.78 eV in the ab plane and 3.14 along c, with a root mean square of 5.06. On their own k-mesh, these sums have 0.46 states per eV and atom at the Fermi level.", "The resistivity times λ is 9.65 × 10⁻¹⁶ Ω m² in the ab plane and 37.3 along c, with a harmonic mean of 12.8.", "The remaining notes are on the crystal's structure and ground state.", "The crystal lies 21 meV per atom above another structure of this formula, one from the Materials Project in space group I4/mmm."]}, "run_times": {"this_property": ["r²SCAN single point with band energies (10 atoms, 256 k-points, bands at 50 k-points): 23 s on 4 vCPUs (AMD EPYC).", "r²SCAN single point with band energies, 6 runs (10 atoms, 256 k-points): from 12 s (bands at 115 k-points) to 24 s (bands at 320 k-points) on 16 vCPUs (AMD EPYC), summing to 1.8 min.", "BoltzTraP2, band interpolation and Boltzmann transport, 4 runs (10 atoms, 7 bands): from 7 s (50 irreducible k-points) to 11 s (660 irreducible k-points) on 4 vCPUs (AMD EPYC), summing to 34 s.", "Together these used 33 vCPU-minutes."]}}